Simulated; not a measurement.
{"material": "amorphous SiO₂/largely crystalline HfO₂ with an oxide layer of 75% Ti and 25% Eu", "family": "dipole layers between amorphous silica and largely crystalline hafnia", "design": {"dopant": "Eu", "codopant": "Ti", "share": 75}, "added_cations_1e14_per_cm2": {"Eu": 1.81, "Ti": 5.44}, "method": "Learned potentials made this structure. NEP89 quenched the two films, and PET-MAD relaxed them, and then, with every mass set to 25 u, melted the middle of the stack at 5000 K, held it at 3200 K for 4.5 ps, cooled it to 1400 K in 9 ps and then to 100 K, and relaxed it. r²SCAN in VASP at 420 eV (PAW, Γ point, dipole correction) then relaxed it for up to 12 steps, towards 0.12 eV/Å. Atoms tagged 0 stayed where the potentials put them, and those tagged 2 moved as one body. A threshold shift is the vacuum step of a blank, which is the same stack with a layer of HfO₂, less this stack's. The learned potential is poor for open 4f shells, so it melted Y in place of Eu, and only the DFT relaxation tells the two apart. There Eu is trivalent, with its 4f electrons held in the core, so their levels are left out of the gap. Our DFT code has no PAW file of Eu, Gd or Yb with 4f in the core, so VASP calculated these cells. The undoped ones are our DFT code's.", "check_against_measurements": "This method missed its check: for six elements, differences between mean shifts were 0.32 V off, where 0.25 was allowed and predicting no change gives 0.44. That supports a large change's direction, and not its size. The other quantities are unchecked. No measured shift was compared for Eu. Measured with Ti alone, in other stacks: about +0.25 V for 1 nm of its oxide (Maeng et al., Applied Physics Letters 96, 082905, 2010).", "limits": "There is no silicon channel, gate metal or fixed charge, and the layer was put at the interface by hand. The potentials have no explicit long-range electrostatics. PET-MAD's energies favour large dipoles more than r²SCAN's do, so it probably exaggerates differences between layers. The slab's free faces can set its gap. The melt's height is fixed by an assumed volume for each oxide, which the added thickness mostly repeats.", "note": "This is one small glass. Its step scatters from glass to glass by 0.6 to 1.2 V, depending on the layer, so only the mean of many is a prediction. A state's shares are of its weight inside VASP's PAW spheres, and another division would give other shares.", "zero_of_the_shifts": "The blank only adds HfO₂ to HfO₂, which should shift nothing, yet its vacuum step lies 0.26 ± 0.05 V from that of the stack with no layer, for an unknown cause. So the zero of these shifts is unsure by about that much, and those from the blank were mostly more negative than the measured ones. This layer's mean shift is negative from the blank and positive from the stack with no layer, so the calculation doesn't show which way it moves a threshold.", "threshold_shift_of_all_cells_V": {"mean": -0.197, "standard_error": 0.057, "cells": 125, "mean_from_the_stack_with_no_layer": 0.061}, "r2SCAN": {"vacuum_step_hafnia_less_silica_eV": -2.096, "slab_gap_eV": 3.172, "highest_filled_state_shares": {"O": 0.97, "Si": 0.0, "Hf": 0.0, "Ti": 0.02, "Eu": 0.0}, "lowest_empty_state_shares": {"O": 0.09, "Si": 0.0, "Hf": 0.05, "Ti": 0.84, "Eu": 0.02}, "threshold_shift_V": 0.477, "largest_force_left_eV_per_angstrom": 0.117, "dopants": {"Eu": {"effective_coordination_number": 5.91, "oxygen_bond_angstrom": 2.351, "share_of_its_oxygens_on_Si": 0.17, "share_of_its_oxygens_on_Hf": 0.83}, "Ti": {"effective_coordination_number": 4.19, "oxygen_bond_angstrom": 1.848, "share_of_its_oxygens_on_Si": 0.38, "share_of_its_oxygens_on_Hf": 0.43}}, "Si_O_Si_bridges": 42, "oxygens_on_one_Si": 12, "O_O_bonds": 0}, "structure_from_the_learned_potentials": {"cell_angstrom": [10.5, 10.5, 29.0], "elements": "O O O O O O Si Si O Si Si O Si Si O O O Si O O O O O Si O Si O O O O O O Si O O Si Si Si O Si O O O O Si O O O Si O O Si Si Si O Si O O O Si O Si O O O Si O O O Si O O O Hf O Hf O O Hf O O O O O Hf Hf O O O O O O Hf O Hf O O O O Hf O O O O O O Hf Hf Hf Hf O O Hf O O O Hf Hf O O O Hf O O O Hf Hf Hf O Hf O O O Hf Hf O O Hf O O O O O Hf O Ti Ti Ti O Ti Eu O O O O O O Ti O O O Eu Ti O O O O", "tags": "01001011010111000000111110000110010111011001010100001110001000111111111121122112221212221211211211112221111212112222212221212222212112111211211111111111111111111111111", "positions_angstrom": [[6.141, 8.973, 7.311], [9.851, 8.242, 11.728], [9.391, 1.949, 9.071], [10.166, 5.298, 6.265], [0.948, 7.681, 9.795], [6.963, 2.756, 8.423], [8.354, 3.194, 9.159], [9.367, 9.637, 12.332], [1.742, 6.793, 5.493], [4.555, 8.848, 10.502], [8.683, 5.002, 6.871], [9.088, 0.272, 11.176], [8.145, 5.184, 11.135], [0.781, 0.896, 13.711], [5.403, 3.307, 6.465], [3.148, 7.397, 7.669], [1.824, 9.548, 7.994], [3.17, 6.574, 6.265], [3.683, 3.306, 8.443], [4.172, 9.455, 9.06], [5.408, 9.183, 13.663], [4.147, 9.32, 15.869], [9.433, 6.012, 10.631], [3.45, 3.384, 10.096], [4.527, 7.191, 10.328], [0.199, 6.823, 6.015], [8.494, 9.266, 6.587], [4.538, 7.1, 5.536], [6.724, 8.22, 5.015], [4.682, 1.353, 12.927], [1.183, 1.078, 15.308], [7.877, 6.436, 6.649], [0.592, 8.653, 8.581], [2.055, 3.97, 10.722], [10.077, 9.801, 9.064], [9.048, 0.407, 9.559], [0.124, 7.036, 11.025], [5.624, 9.623, 15.186], [7.638, 0.006, 8.825], [6.508, 8.72, 12.591], [9.698, 4.138, 15.195], [3.407, 5.007, 6.516], [8.854, 4.558, 8.444], [1.279, 6.291, 11.849], [5.357, 8.448, 5.954], [8.073, 5.035, 12.769], [4.016, 9.436, 6.296], [2.069, 1.045, 12.746], [8.147, 7.855, 5.805], [7.968, 3.675, 6.185], [6.979, 1.038, 6.478], [7.304, 10.127, 7.298], [3.493, 0.855, 11.952], [5.289, 5.772, 9.943], [7.921, 9.384, 13.004], [4.506, 4.257, 7.432], [0.11, 7.644, 7.417], [5.345, 5.358, 8.345], [6.052, 9.142, 11.088], [3.329, 9.028, 7.744], [9.567, 7.525, 5.037], [6.842, 2.643, 6.813], [8.165, 3.604, 10.7], [0.041, 9.969, 13.409], [3.59, 9.77, 11.481], [3.765, 9.682, 17.367], [4.539, 4.494, 10.61], [10.059, 1.895, 13.504], [6.826, 5.836, 10.448], [1.472, 4.685, 12.082], [4.768, 6.051, 14.758], [3.564, 1.859, 10.651], [10.344, 3.599, 23.983], [5.434, 5.079, 16.53], [10.459, 9.431, 16.613], [10.342, 10.29, 22.457], [5.093, 9.171, 22.17], [6.913, 4.951, 20.307], [4.759, 6.91, 19.786], [5.092, 6.449, 21.971], [5.093, 3.92, 22.161], [6.841, 3.6, 23.98], [6.045, 0.673, 15.23], [8.592, 9.175, 22.164], [5.021, 0.447, 19.58], [6.842, 5.038, 22.451], [10.345, 6.406, 23.922], [10.34, 1.156, 23.934], [9.74, 2.464, 19.842], [1.592, 9.17, 22.166], [0.177, 7.649, 19.844], [3.927, 5.092, 20.283], [1.592, 7.697, 23.554], [3.249, 10.163, 20.349], [5.295, 3.61, 19.948], [8.593, 3.925, 22.168], [8.256, 6.783, 18.131], [2.039, 7.221, 14.913], [10.023, 4.7, 17.99], [6.882, 8.568, 17.989], [5.1, 1.199, 21.973], [8.592, 6.452, 21.968], [3.34, 8.846, 23.985], [6.775, 10.459, 20.47], [2.796, 7.357, 19.695], [5.398, 6.55, 17.918], [8.511, 4.017, 19.267], [1.592, 2.451, 23.559], [8.673, 7.343, 20.003], [5.092, 7.699, 23.557], [1.109, 6.692, 17.453], [3.916, 2.165, 19.779], [10.345, 5.036, 22.451], [3.343, 6.403, 23.926], [1.597, 6.447, 21.968], [10.341, 8.847, 23.981], [3.342, 10.284, 22.456], [8.928, 5.486, 16.459], [6.842, 6.406, 23.925], [6.843, 8.848, 23.983], [8.594, 1.204, 21.973], [1.153, 2.03, 19.995], [1.594, 3.918, 22.164], [3.192, 4.769, 16.338], [3.344, 3.597, 23.982], [3.344, 5.036, 22.452], [8.592, 7.702, 23.553], [5.094, 2.452, 23.555], [3.345, 1.155, 23.926], [8.434, 0.675, 19.499], [1.589, 1.198, 21.976], [6.625, 7.759, 20.005], [6.67, 8.706, 16.035], [6.843, 10.29, 22.458], [1.032, 5.699, 19.123], [0.122, 0.018, 20.236], [4.811, 9.018, 18.523], [8.593, 2.452, 23.56], [9.92, 5.261, 20.342], [1.788, 3.787, 19.163], [6.847, 1.157, 23.934], [5.264, 3.106, 15.679], [9.131, 1.27, 17.47], [1.652, 8.995, 19.667], [6.488, 7.116, 12.716], [9.233, 3.494, 13.623], [0.722, 7.771, 16.075], [2.968, 5.684, 14.763], [2.265, 9.265, 17.757], [0.251, 0.63, 16.837], [7.106, 1.956, 16.637], [9.747, 7.022, 15.489], [7.544, 4.118, 17.432], [6.747, 0.217, 18.075], [8.586, 9.18, 19.038], [4.097, 0.753, 17.658], [2.476, 4.607, 13.376], [5.738, 2.46, 13.981], [7.058, 2.411, 19.488], [1.412, 1.345, 18.152], [4.956, 3.812, 18.064], [3.129, 2.811, 17.466], [6.409, 5.598, 13.66], [5.578, 4.082, 13.14], [7.554, 2.602, 14.258], [7.125, 5.553, 15.383], [0.023, 4.119, 12.434]]}, "structure_after_r2SCAN": {"cell_angstrom": [10.5, 10.5, 29.0], "elements": "O O O O O O Si Si O Si Si O Si Si O O O Si O O O O O Si O Si O O O O O O Si O O Si Si Si O Si O O O O Si O O O Si O O Si Si Si O Si O O O Si O Si O O O Si O O O Si O O O Hf O Hf O O Hf O O O O O Hf Hf O O O O O O Hf O Hf O O O O Hf O O O O O O Hf Hf Hf Hf O O Hf O O O Hf Hf O O O Hf O O O Hf Hf Hf O Hf O O O Hf Hf O O Hf O O O O O Hf O Ti Ti Ti O Ti Eu O O O O O O Ti O O O Eu Ti O O O O", "tags": "01001011010111000000111110000110010111011001010100001110001000111111111121122112221212221211211211112221111212112222212221212222212112111211211111111111111111111111111", "positions_angstrom": [[6.141, 8.973, 7.311], [9.772, 8.248, 11.753], [9.391, 1.949, 9.071], [10.166, 5.298, 6.265], [0.908, 7.69, 9.819], [6.963, 2.756, 8.423], [8.353, 3.193, 9.16], [9.339, 9.666, 12.348], [1.742, 6.793, 5.493], [4.545, 8.861, 10.509], [8.683, 5.002, 6.871], [9.096, 0.289, 11.176], [8.112, 5.173, 11.155], [0.774, 0.882, 13.755], [5.403, 3.307, 6.465], [3.148, 7.397, 7.669], [1.824, 9.548, 7.994], [3.17, 6.574, 6.265], [3.683, 3.306, 8.443], [4.172, 9.455, 9.06], [5.359, 9.181, 13.684], [4.048, 9.339, 15.896], [9.387, 6.017, 10.65], [3.398, 3.399, 10.083], [4.52, 7.203, 10.342], [0.199, 6.823, 6.015], [8.494, 9.266, 6.587], [4.538, 7.1, 5.536], [6.724, 8.22, 5.015], [4.682, 1.364, 12.886], [1.172, 1.04, 15.362], [7.877, 6.436, 6.649], [0.592, 8.653, 8.581], [1.996, 4.008, 10.687], [10.077, 9.801, 9.064], [9.051, 0.407, 9.556], [0.066, 7.056, 11.043], [5.527, 9.638, 15.209], [7.638, 0.006, 8.825], [6.497, 8.772, 12.623], [9.616, 4.099, 15.262], [3.407, 5.007, 6.516], [8.854, 4.558, 8.444], [1.209, 6.305, 11.887], [5.357, 8.448, 5.954], [8.053, 5.012, 12.793], [4.016, 9.436, 6.296], [2.069, 1.045, 12.805], [8.147, 7.855, 5.805], [7.968, 3.675, 6.185], [6.979, 1.038, 6.478], [7.304, 10.127, 7.298], [3.462, 0.868, 11.949], [5.257, 5.774, 9.946], [7.886, 9.487, 13.041], [4.506, 4.257, 7.432], [0.11, 7.644, 7.417], [5.345, 5.358, 8.345], [6.034, 9.162, 11.114], [3.329, 9.028, 7.744], [9.567, 7.525, 5.037], [6.842, 2.643, 6.813], [8.148, 3.6, 10.702], [0.027, 9.968, 13.423], [3.566, 9.788, 11.476], [3.697, 9.706, 17.407], [4.478, 4.513, 10.608], [10.05, 1.883, 13.57], [6.779, 5.817, 10.497], [1.429, 4.696, 12.066], [4.756, 6.117, 14.729], [3.482, 1.881, 10.661], [10.29, 3.648, 23.991], [5.348, 5.134, 16.53], [10.387, 9.361, 16.608], [10.288, 10.338, 22.466], [5.038, 9.22, 22.179], [6.863, 4.969, 20.336], [4.708, 6.947, 19.796], [5.037, 6.498, 21.979], [5.039, 3.969, 22.169], [6.786, 3.649, 23.989], [5.924, 0.694, 15.256], [8.538, 9.224, 22.173], [4.975, 0.481, 19.602], [6.788, 5.087, 22.46], [10.29, 6.454, 23.931], [10.286, 1.205, 23.943], [9.696, 2.488, 19.858], [1.537, 9.219, 22.174], [0.128, 7.654, 19.819], [3.887, 5.132, 20.294], [1.537, 7.746, 23.563], [3.204, 10.208, 20.381], [5.242, 3.652, 19.945], [8.539, 3.974, 22.177], [8.203, 6.819, 18.133], [1.993, 7.235, 14.861], [9.958, 4.735, 18.031], [6.825, 8.588, 18.021], [5.046, 1.248, 21.982], [8.538, 6.501, 21.977], [3.285, 8.894, 23.993], [6.717, 10.493, 20.495], [2.764, 7.42, 19.733], [5.34, 6.575, 17.938], [8.458, 4.024, 19.316], [1.538, 2.5, 23.568], [8.62, 7.365, 20.002], [5.037, 7.748, 23.566], [1.113, 6.687, 17.438], [3.892, 2.202, 19.801], [10.29, 5.085, 22.46], [3.288, 6.452, 23.935], [1.542, 6.496, 21.977], [10.286, 8.896, 23.99], [3.288, 10.333, 22.465], [8.852, 5.472, 16.495], [6.787, 6.455, 23.934], [6.788, 8.897, 23.992], [8.539, 1.253, 21.982], [1.105, 2.079, 20.009], [1.54, 3.966, 22.173], [3.167, 4.845, 16.298], [3.289, 3.646, 23.99], [3.289, 5.084, 22.46], [8.537, 7.751, 23.562], [5.04, 2.501, 23.564], [3.29, 1.204, 23.934], [8.389, 0.679, 19.526], [1.534, 1.246, 21.985], [6.572, 7.774, 20.009], [6.572, 8.736, 16.079], [6.788, 10.339, 22.467], [0.944, 5.717, 19.115], [0.055, 0.042, 20.285], [4.753, 9.039, 18.549], [8.538, 2.5, 23.568], [9.857, 5.285, 20.367], [1.727, 3.823, 19.184], [6.792, 1.206, 23.942], [5.214, 3.164, 15.688], [9.127, 1.205, 17.534], [1.598, 9.016, 19.739], [6.575, 7.17, 12.757], [9.198, 3.481, 13.651], [0.656, 7.723, 16.038], [2.956, 5.722, 14.698], [2.185, 9.348, 17.83], [0.244, 0.552, 16.899], [7.087, 1.967, 16.651], [9.682, 6.955, 15.468], [7.508, 4.138, 17.493], [6.706, 0.215, 18.12], [8.528, 9.196, 19.087], [4.066, 0.769, 17.688], [2.471, 4.596, 13.335], [5.685, 2.483, 13.98], [7.006, 2.438, 19.494], [1.363, 1.366, 18.208], [4.89, 3.881, 18.073], [3.065, 2.83, 17.41], [6.401, 5.633, 13.682], [5.555, 4.112, 13.139], [7.509, 2.587, 14.248], [7.069, 5.56, 15.429], [-0.002, 4.106, 12.461]]}, "run_times": ["melt and quench of 2 cells with the learned potential PET-MAD, 64 runs (167 atoms): 2,162 to 5,588 s each on 4 vCPUs (AMD EPYC, Intel Xeon).", "r²SCAN relaxation in VASP, 128 runs (167 atoms): 905 to 18,581 s each on 16 vCPUs (AMD EPYC, Intel Xeon).", "HSE06 single point in VASP, 4 runs (167 atoms): 1,545 to 2,309 s each on 16 vCPUs (AMD EPYC)."]}